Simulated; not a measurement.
{"formula": "NiMn(PO4)2", "space_group": "P2_1/m", "property": "effective masses", "method": {"name": "r²SCAN+U without spin–orbit coupling or phonons, as the bare bands' conductivity masses, averaged over each edge's carriers at 300 K", "program": "The DFT code and BoltzTraP2 26.3.1"}, "notes": ["A carrier's mass is the harmonic mean over directions.", "The distance to the next band is the least at one k-point, among the states within 0.1 eV of the edge.", "The moments are held in their order, which a real crystal may have lost at 300 K. Another order, even of nearly the same energy, can halve or double a heavy mass.", "Values are capped at 50 mₑ. A heavier mass is only rough, and the interpolation's noise can make it far too light.", "These masses can depend strongly on the U, and with the same U two codes differed by a quarter in one of our tests. Real carriers in such a crystal may hop as small polarons, which are left out.", "Coordinates of k are in the reciprocal axes of the conventional cell.", "The remaining notes are on the crystal's structure and ground state.", "In our tests on oxides, the gap in r²SCAN with a U missed measured ones by 0.5 eV on average, and was about as often too wide as too narrow.", "r²SCAN+U can choose the wrong magnetic order, or give one to a crystal that really has none."], "caution": "Some of these results are doubtful; see the notes after them.", "structure": {"cell": {"a": 4.678, "b": 5.632, "c": 9.691, "beta": 90.4}, "sites": [["Ni", "2e", 0.0553, 0.25, 0.234], ["Mn", "2e", 0.4525, 0.25, 0.7243], ["P", "2e", 0.5981, 0.25, 0.4163], ["P", "2e", 0.8827, 0.25, 0.9061], ["O", "2e", 0.2013, 0.25, 0.8738], ["O", "2e", 0.2806, 0.25, 0.4031], ["O", "2e", 0.6882, 0.25, 0.5697], ["O", "2e", 0.8382, 0.25, 0.0581], ["O", "4f", 0.2826, 0.5441, 0.1712], ["O", "4f", 0.2543, 0.535, 0.6596]], "relaxed_in": "r²SCAN+U (U = 2.4 eV on Ni and 1.7 eV on Mn)", "starting_structure": "a calculated one from the Materials Project"}, "values": {"electron_mass_mₑ": 2.5, "electron_masses_by_direction_mₑ": {"along b": 0.96, "along a": 7.0, "along c": "over 50"}, "electron_density_of_states_mass_mₑ": 4.3, "effective_density_of_conduction_states_at_300_K_per_cm3": 2.2e+20, "conduction_bottom_at": "zone-boundary point k = (0, 0.5, 0)", "distance_to_the_next_conduction_band_of_its_spin_eV": 0.88, "hole_mass_mₑ": 6.3, "hole_masses_by_direction_mₑ": {"along b": 3.6, "along [101]": 6.1, "at 24° from a": 32}, "hole_density_of_states_mass_mₑ": 10, "effective_density_of_valence_states_at_300_K_per_cm3": 8.2e+20, "valence_top_at": "Γ", "distance_to_the_next_valence_band_of_its_spin_eV": 0.0}, "ground_state": {"method": "r²SCAN+U", "program": "dft", "energy_above_hull_meV_per_atom": 48, "magnetic_order": "antiferromagnetic"}, "notes_on_the_results": {"notes": ["Electrons, whose edge lies at the zone-boundary point k = (0, 0.5, 0): 0.96 mₑ along b, 7.00 along a and 270 along c, with a harmonic mean of 2.53. Their density-of-states mass, with all bands and valleys, is 4.26 mₑ. At the edge's own wavevector, the next band of its spin lies 1.03 eV higher. Among the states within 0.1 eV of the edge, that vertical distance falls to about 0.88 eV.", "HSE06 puts the valence top near k = (0.47, 0.18, 0.02), so the holes' masses may differ from these.", "The gap of these bands, 1.05 eV, is well under HSE06's, 2.05, but HSE06 can overstate the gaps of such compounds, so either may be the nearer."], "on_the_method": {"known_error": "We have no test on magnets or on bands as narrow as its holes', whose masses depend strongly on the functional and the U, and whose real carriers often hop as small polarons."}}, "run_times": {"this_property": ["r²SCAN+U single point with band energies, 5 runs (24 atoms, 150 k-points, spin-polarised): from 44 s (bands at 66 k-points) to 3.2 min (bands at 320 k-points) on 16 vCPUs (Intel Xeon), summing to 10 min.", "BoltzTraP2, band interpolation and Boltzmann transport (24 atoms, 12 bands, 586 irreducible k-points): 8 s on 4 vCPUs (Intel Xeon).", "Together these used 2.7 vCPU-hours."]}}